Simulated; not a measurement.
{"material": "amorphous Hf₆₂Al₃₈ oxide", "nominal_atomic_percent": {"Al": 13.52, "Hf": 22.06, "O": 64.41}, "how_its_cells_were_made": "The learned potential PET-MAD-S 1.6 cooled 6 melts of about 103 atoms (starting temperature 3900 to 4400 K) at 87 to 97 K/ps, with its pressure corrected to DFT's, to 45% of their starting temperature, and then to 300 K in a few ps. VASP, in r²SCAN+rVV10 without spin, then relaxed each glass's atoms and volume at 0 K. Springs kept the hot anions from pairing. So fast a quench leaves more disorder than a real glass has, and the composition may really crystallise or unmix.", "cell": "Number 3 of 6. One cell's values scatter about the glass's.", "atoms_in_the_cell": {"Al": 14, "Hf": 23, "O": 67}, "structure": {"method": "A learned potential's quench, last relaxed in r²SCAN+rVV10 by our DFT code.", "cubic_cell_side_angstrom": 10.671, "positions_angstrom": {"Al": [[0.87, 7.25, 0.48], [10.54, 3.79, 9.29], [8.62, 10.17, 1.72], [4.6, 6.8, 7.56], [3.31, 2.69, 0.86], [0.18, 6.51, 8.23], [5.4, 2.97, 5.06], [9.64, 8.69, 9.72], [8.37, 3.42, 4.09], [6.34, 9.11, 8.85], [6.64, 0.96, 3.51], [1.92, 1.4, 8.72], [6.44, 8.85, 3.85], [5.87, 3.05, 9.67]], "Hf": [[3.08, 5.4, 10.43], [2.72, 7.34, 5.4], [0.14, 9.89, 6.8], [6.28, 5.94, 4.84], [0.93, 8.74, 3.16], [7.84, 3.9, 7.24], [0.76, 3.9, 1.82], [8.43, 7.23, 1.99], [3.99, 7.94, 2.19], [10.28, 5.71, 4.95], [4.7, 0.04, 0.05], [5.87, 5.04, 1.77], [2.79, 4.15, 7.43], [2.5, 8.98, 9.01], [2.96, 4.49, 4.05], [3.5, 0.36, 3.73], [0.86, 0.31, 0.77], [8.15, 0.68, 9.26], [0.19, 1.17, 4.15], [7.93, 0.54, 6.1], [4.66, 0.76, 7.31], [7.95, 7.64, 6.96], [8.53, 2.56, 1.22]], "O": [[9.91, 2.72, 2.9], [8.78, 8.82, 0.6], [2.91, 3.98, 2.04], [6.65, 10.19, 10.27], [7.46, 0.84, 1.98], [1.25, 5.46, 0.67], [6.75, 7.88, 5.31], [7.32, 5.79, 6.59], [3.9, 5.45, 8.46], [8.9, 9.34, 6.21], [3.07, 2.14, 7.62], [9.44, 3.95, 5.43], [9.76, 10.27, 8.69], [3.26, 7.93, 7.31], [3.26, 6.38, 3.68], [0.89, 10.05, 4.86], [1.09, 4.94, 8.45], [3.88, 3.64, 5.71], [7.92, 8.96, 2.89], [7.42, 5.91, 0.95], [8.04, 1.71, 4.39], [4.6, 6.31, 5.88], [6.21, 3.97, 8.29], [9.97, 3.71, 0.36], [2.02, 1.91, 4.08], [1.99, 10.41, 2.33], [0.89, 4.75, 3.63], [2.51, 0.38, 10.1], [1.79, 10.55, 7.78], [10.4, 7.37, 2.03], [9.43, 0.78, 0.42], [0.78, 7.44, 4.74], [1.97, 5.34, 5.91], [2.81, 3.44, 9.94], [5.12, 1.77, 3.79], [5.99, 7.07, 3.02], [6.79, 10.45, 7.71], [0.44, 2.19, 8.99], [2.27, 7.13, 9.82], [4.39, 6.25, 1.03], [7.46, 3.68, 2.51], [3.0, 8.81, 4.0], [1.5, 2.15, 1.14], [3.97, 8.9, 0.37], [8.28, 1.88, 7.68], [5.1, 4.55, 3.64], [4.12, 1.28, 1.48], [8.63, 6.08, 3.83], [10.04, 1.02, 5.96], [7.45, 2.41, 10.24], [0.72, 9.13, 10.5], [0.78, 8.19, 7.8], [4.49, 9.78, 8.7], [10.24, 6.99, 9.83], [2.06, 7.79, 1.77], [6.0, 7.61, 8.04], [6.0, 1.84, 6.34], [5.09, 9.65, 2.85], [8.1, 8.39, 8.8], [3.85, 0.12, 5.65], [9.19, 4.49, 8.47], [10.23, 10.42, 2.59], [6.68, 10.37, 4.72], [9.78, 6.57, 6.78], [5.03, 1.56, 9.32], [6.92, 3.91, 5.14], [5.09, 3.75, 0.43]]}}, "density": {"method": "The volume that VASP's r²SCAN+rVV10 gave after the learned potential's quench.", "known_error": "It was 4% from the measured density (root mean square) in 45 oxide glasses and dense films.", "g_per_cm3": 7.59}, "thermal_conductivity": {"method": "Calculated by the harmonic theory of Allen and Feldman, in r²SCAN+rVV10 without spin, by our plane-wave PAW DFT code. That relaxed the cell's atoms again at its volume, to 0.003 eV/Å, and found its force constants by perturbation theory, at 500 eV and Γ. They were interpolated to 4×4×4 wavevectors, with the long-ranged forces of the Born charges. A mode's diffusivity sums its couplings to the others by the heat flux, and we gave that sum's delta function a Gaussian's standard deviation of 1.2 meV, which is four spacings of the lower half of the modes. The modes have Bose–Einstein statistics, and the structure is frozen at every temperature. Anharmonicity, the long free paths of sound waves, any electrons' heat and a film's interfaces are left out.", "known_error": "It usually reads low, and it failed its check on films. For about 55 bulk oxide glasses at room temperature, it gave a median 0.8 of the measured value, and 0.65 to 1.1 for eight in ten. About a quarter of those were measured as diffusivities, which we multiplied by our own heat capacities. For 19 oxide and nitride films the median was 0.8 too, but that range was 0.5 to 1.6, and it predicted the changes between one laboratory's films no better than assuming none. In–Zn and In–Ga–Zn oxides read 0.45 to 0.75, and no oxide of Hf or Zr could be checked. Other temperatures are nearly unchecked, and the cold values can be much lower still, as Si₃N₄'s was at 100 K.", "at_300_k_w_per_m_k": 0.85, "along_x_y_and_z_at_300_k_w_per_m_k": [0.816, 0.905, 0.828], "by_temperature_w_per_m_k": {"100 K": 0.377, "150 K": 0.541, "200 K": 0.673, "250 K": 0.775, "300 K": 0.85, "400 K": 0.947, "500 K": 1.0, "600 K": 1.04}}, "dielectric_response": {"method": "Perturbation theory in r²SCAN+rVV10 by our DFT code, on a shifted 2×2×2 mesh, with the ions' part from the harmonic modes at Γ. One soft mode can dominate that part in a cell.", "known_error": "These weren't themselves checked against measurements. In 356 oxide cells both constants were a median 2% above those of a method in VASP, whose static constant erred by about 25% against measured oxides. That one was 1.6 to 1.8 times too high for five of nine films with much La or Zr, and only 0.4 to 0.6 of the four highest measured constants, those of Nb₂O₅, SrTa₂O₆, LaLuO₃ and a bismuth borate.", "electronic_dielectric_constant": 3.88, "static_dielectric_constant": 17.3, "mean_born_charges_e": {"Al": 2.99, "Hf": 4.84, "O": -2.29}}, "run_times": ["r²SCAN+rVV10 relaxation, perturbation theory with a field and Allen–Feldman sums in our DFT code (104 atoms): 845 s on 16 vCPUs (AMD EPYC)."]}